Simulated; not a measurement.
{"formula": "BaZn2As2", "space_group": "P-3m1", "property": "spin–orbit splittings at the band edges", "method": {"name": "r²SCAN with spin–orbit coupling", "program": "dft", "known_error": "In our tests on 11 semiconductors with no atom heavier than tellurium, r²SCAN's split-off energies were typically 5% under the measured ones (in Carrier and Wei, arXiv:cond-mat/0403409), while its gaps are usually too narrow, and its spin splittings have had only one test against measurement (Sakano et al., arXiv:1205.3005)."}, "notes": ["The bands, and so the gap, were made self-consistent with spin–orbit coupling, with no atom moved.", "The crystal has an inversion, which with time reversal keeps every level twofold, so no band's spins are split."], "structure": {"cell": {"a": 4.279, "c": 7.594}, "sites": [["Ba", "1a", 0, 0, 0], ["Zn", "2d", "1/3", "2/3", 0.3753], ["As", "2d", "1/3", "2/3", 0.7156]], "relaxed_in": "r²SCAN", "starting_structure": "a calculated one from the Open Quantum Materials Database"}, "values": {"r²SCAN_gap_without_the_coupling_eV": 0.54, "r²SCAN_gap_with_the_coupling_eV": 0.45, "valence_top_at": "Γ", "conduction_bottom_at": "A", "valence_split_off_energy_eV": 0.29, "valence_spin_splitting_meV": 0, "valence_spin_splitting_coefficient_α_eV_Å": 0, "conduction_spin_splitting_meV": 0, "conduction_spin_splitting_coefficient_α_eV_Å": 0}, "measured": ["Measured on BaZn2As2 (tetragonal ThCr2Si2-type (beta), I4/mmm): band gap 0.23 eV (ceramic, four-probe dc conductivity)."], "ground_state": {"method": "r²SCAN", "program": "dft", "energy_above_hull_meV_per_atom": 39, "magnetic_order": "none"}, "notes_on_the_results": {"notes": ["Without the coupling, the valence edge at Γ has three levels within 140 meV. With it, the second pair of levels there lies 73 meV lower than the first, and the third 353 meV lower. That fits one threefold level which the crystal field has split, with a split-off energy of 292 meV, though the levels' orbitals weren't examined.", "Without the coupling, the conduction edge isn't a threefold level that lies clear of the other bands, so it gets no split-off energy.", "The remaining notes are on the crystal's structure and ground state.", "The crystal lies 39 meV per atom above another structure of this formula, a measured one (COD 7221354) in space group Pnma.", "At its size, the gap in r²SCAN is typically 20 to 40% too narrow, by our tests, and can be under half the real one."]}, "run_times": {"this_property": ["r²SCAN+SOC single point with band energies (5 atoms, 196 k-points, with a search for the band edges over many further k-points): 7 s on 16 vCPUs (AMD EPYC)."]}}